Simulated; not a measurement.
{"formula": "U3O7S", "space_group": "Pm", "property": "refractive index and optical absorption", "method": {"name": "r²SCAN+U by independent particles, moved to HSE06's gap, without excitons, local fields, phonons or spin–orbit coupling", "program": "dft", "known_error": "We have no test on magnets, and in our tests on 54 other crystals with direct gaps over 1.2 eV, it missed the refractive index measured below the gap by 3% on average."}, "notes": ["In a magnet one shift for all transitions is crude, and those within an ion's own shell, which colour many such crystals, are missing. With uranium, spin–orbit coupling could lower the edge by anything from almost nothing to about 1.2 eV, and no value from this spectrum is corrected for that. If p, d or f levels of uranium form a band edge, spin–orbit coupling mixes them, which can brighten a weak or forbidden transition, though not one that parity forbids. r²SCAN+U misplaces the f levels of uranium, so the transitions from or to them are unreliable.", "Spin–orbit coupling, which is left out, splits a partly filled f shell, and may change the gap and this spectrum markedly.", "The onsets share the error of HSE06's gap. We have no test on such magnets, and in our tests on four magnetic dioxides of actinides HSE06 missed the measured gap by 0.3 eV on average.", "The remaining notes are on the crystal's structure and ground state.", "The ground state's moments on uranium are the spins alone, without the orbital moments that spin–orbit coupling brings. The real moments on uranium, and their order, may be quite different, or they may vanish.", "In our tests on UO₂, CeO₂ and CeF₃, the gap in r²SCAN+U was about 1 to 3 eV too narrow (against the measured gaps in Chen and Kaltsoyannis, J. Phys. Chem. C 126, 11426, 2022; Lukens et al., Chemical Science, 2023; and Itoh et al., Journal of Luminescence, 2009).", "With spin–orbit coupling a gap in r²SCAN+U is usually too narrow, so it needn't be nearer the real one than the gap without.", "r²SCAN+U can choose the wrong magnetic order, or give one to a crystal that really has none.", "With a U, an order of the f orbitals can distort a crystal far more than it really does."], "structure": {"cell": {"a": 6.841, "b": 4.13, "c": 7.098, "beta": 116.66}, "sites": [["U", "1a", 0, 0, 0], ["U", "1a", 0.2972, 0, 0.5912], ["U", "1a", 0.595, 0, 0.1939], ["O", "1a", 0.2354, 0, 0.8698], ["O", "1a", 0.3064, 0, 0.2751], ["O", "1a", 0.6215, 0, 0.923], ["O", "1a", 0.9451, 0, 0.3101], ["O", "1b", 0.2959, 0.5, 0.5898], ["O", "1b", 0.5816, 0.5, 0.188], ["O", "1b", 0.9947, 0.5, 0.0041], ["S", "1a", 0.7196, 0, 0.5897]], "relaxed_in": "r²SCAN+U (U = 1 eV on uranium)", "starting_structure": "a calculated one, made by putting other elements into a structure from the Materials Project or the Crystallography Open Database and relaxing it with the learned potential PET-OMat"}, "values": {"refractive_index_at_long_wavelengths": 2.49, "electronic_permittivity": 6.22, "refractive_index_at_589_nm": 2.85, "refractive_index_at_589_nm_by_polarisation": {"along b": 2.48, "nearly perpendicular to the bc plane": 2.59, "at 9° from c": 3.4}, "birefringence_at_long_wavelengths": 0.433, "birefringence_at_589_nm": 0.915, "abbe_number": null, "onset_of_direct_absorption_at_1_per_μm_eV": 2.26, "onset_above_band_gap_eV": 0.02, "onset_of_direct_absorption_at_10_per_μm_eV": 2.27, "direct_absorption_at_589_nm_per_μm": 0, "efficiency_of_an_ideal_solar_cell_0.5_μm_thick_by_direct_absorption_percent": 16.9}, "ground_state": {"method": "r²SCAN+U", "program": "dft", "energy_above_hull_meV_per_atom": 155, "magnetic_order": "antiferromagnetic"}, "notes_on_the_results": {"notes": ["Every transition is moved up by 1.03 eV, which makes the least direct gap 2.26 eV, as in HSE06. The band gap in HSE06 is 2.24 eV, and without phonons nothing is absorbed between the two.", "The transition across r²SCAN+U's least direct gap is forbidden or nearly so: its Kane energy 2|p|²/m is under 0.01 eV. The first transition at that point whose mean Kane energy is 1 eV or more lies 2.93 eV higher. But absorption is strong just above that gap, so the transition across the least direct gap doesn't describe the edge.", "The polarisations' onsets lie close together: their spread, from where one reaches 1 per μm to where all do, is 0.04 eV.", "Up to 9 eV, the mean ε₂, smoothed by 0.1 eV, has peaks of 5.5 at 3.2 eV, 5.7 at 4.3 eV and 5.7 at 7.2 eV.", "The mean index rises by 0.1220 from 656 to 486 nm, for an Abbe number of 15.2, which doesn't count, since the crystal absorbs at or near those wavelengths.", "Sunlight (AM1.5G) offers 10.0 mA/cm² above the band gap of 2.24 eV, of which a film 500 nm thick on a mirror, with no reflection at its front, absorbs 9.5. With only the radiative loss of a perfect absorber with that gap, a film's efficiency would be 16.9%.", "The remaining notes are on the crystal's structure and ground state.", "The crystal's relaxation began in space group Amm2 with 11 atoms in the primitive cell, and didn't keep that symmetry."]}, "run_times": {"this_property": ["HSE06 single point with band energies, 2 runs (22 atoms, 3×3×3 k-mesh, bands at 6 k-points, spin-polarised): 8.5 to 10 min each on 16 vCPUs (AMD EPYC).", "PBEsol+U single point, 2 runs (22 atoms, 9 k-points, spin-polarised): 32 to 51 s each on 4 vCPUs (Intel Xeon).", "PBEsol+U search for the lowest filling of the orbitals (22 atoms, 9 k-points, spin-polarised, light settings): 3.0 min on 4 vCPUs (Intel Xeon).", "r²SCAN+U single point with independent-particle optics, 2 runs (22 atoms, 120 k-points, spin-polarised): 87 s (1 k-point for the optics, 102 empty bands) and 36 min (146 empty bands, k·p interpolation between the k-points) on 16 vCPUs (AMD EPYC).", "Together these used 15 vCPU-hours."]}}